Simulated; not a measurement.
{"subject": "2H-WS₂ with P on 2.08% of the S sites (7.7×10²⁰ cm⁻³)", "series": ["Dopants on 2.08% of the S sites of 2H-WS₂ (7.7×10²⁰ cm⁻³)", "P on S in 2H-WS₂"], "host": {"name": "2H-WS₂", "space_group": "P6_3/mmc", "conventional_vectors_ang": {"a": [3.17, 0.0, 0.0], "b": [-1.585, 2.746, 0.0], "c": [0.0, 0.0, 12.494]}, "about": "Its lattice was relaxed beforehand in our DFT code, with r²SCAN+rVV10. It's the bulk layered crystal, and not a monolayer. Where the cell has several layers, only one holds a dopant.", "conduction_edge_at": "0.53 of the way from Γ to K", "valence_edge_at": "Γ"}, "cell": {"about": "One neutral dopant in a periodic cell with the undoped lattice, so the dopants form an ordered array, all of them substitutional, with no pairs, clusters or compensating defects. It doesn't show whether so much can be dissolved, or how much of it would be active in a real sample. In particular, one neutral dopant can't form a negative DX centre by taking another's electron.", "formula": "W24S47P", "nearest_dopants_apart_ang": 11.0, "vectors_ang": [[0.0, -10.983, 0.0], [-9.511, -5.491, 0.0], [0.0, 0.0, -12.494]]}, "structure": {"method": "r²SCAN+rVV10 in VASP 6.6.1 (our patched build), on a k-mesh of 3×3×3, through Γ, with our own optimiser. PBEsol first relaxed 6 starts with no symmetry in a cell of 72 atoms: the dopant on its site, with its neighbours moved out or in, with a bond broken in either of two ways, and shaken. r²SCAN+rVV10 then relaxed the lowest few there, each with the symmetry that it nearly had, and the best once more with no symmetry and a bond stretched. A form with less symmetry is taken only if it's lower by about 0.03 eV. In r²SCAN+rVV10, a dopant whose valence differs from the replaced atom's began with a moment, and unless one is given lost it, or was lower without it. A hybrid's own relaxation, which wasn't run, might trap a carrier that this leaves free.", "site": "S site, beside 3 W", "point_group": "3m", "keeps_the_site's_symmetry": true, "dopant's_move_ang": 0.05, "bonds_ang": ["W 2.427", "W 2.427", "W 2.427"], "the_replaced_atom's_bonds_ang": ["W 2.409", "W 2.409", "W 2.409"], "atoms_near_the_dopant_ang": ["P 0.000 0.000 0.000", "W 0.000 1.821 1.605", "W -1.577 -0.910 1.605", "W 1.577 -0.910 1.605", "S -1.582 -2.745 0.048", "S 3.168 0.002 0.048", "S 1.582 -2.745 0.048", "S -1.586 2.742 0.048", "S -3.168 0.002 0.048", "S 1.586 2.742 0.048", "S 0.000 0.000 3.177", "S 0.000 1.827 -3.049", "S -1.582 -0.913 -3.049", "S 1.582 -0.913 -3.049", "W 3.179 1.835 1.608", "W 0.000 -3.671 1.608", "W -3.179 1.835 1.608"]}, "lattice_strain": {"method": "r²SCAN+rVV10 in VASP 6.6.1 (our patched build): the doped cell's stress, less the undoped cell's and corrected for the plane waves' cutoff and the forces left on its atoms, over the host's stiffness. This is the strain that would free the cell, to first order, averaged over the dopant's orientations. It includes the free carriers' own effect. The bands below are at the undoped lattice, and the gap's further change is the undoped host's under this strain, in r²SCAN+rVV10.", "known_error": "Against measured lattices, for 17 dopants in Si, Ge, diamond, GaAs, GaSb and two oxides, the median error in the strain over the dopants' density was 0.25 Å³, or 9%, with every sign right, which passed our check. In those oxides, Nb's in SrTiO₃ was 1% too large, and Sn's in In₂O₃ 37% too small. It has no layered host.", "mean_linear_strain_percent": -0.154, "by_axis_percent": {"across c": 0.18, "along c": -0.82}, "linear_strain_over_the_dopants'_density_ang3": -2.0, "gap's_further_change_eV": -0.045}, "bands": {"method": "Each method is a self-consistent run in VASP 6.6.1 (our patched build) on the structure above, with a Gaussian smearing of 0.08 eV and no spin–orbit coupling. Our own script unfolds its orbitals by projecting them on the host's Bloch states. A doped cell's band edge is where most of the weight of the host's edge state has gone, so the dopant's own states may lie in the gap beyond it. Where the dopant splits degenerate states, an edge or valley is the mean of those that fold onto one k-point of the cell. Changes are from the same cell with no dopant, and an edge's own shift is against the mean potential at the cores of the host's atoms beyond the dopant's neighbours. A share on an atom is that of the weight within all the atoms' spheres. Carriers count as free where over half of their orbital (or 35%, if that gives a whole number of them) lies on the host's few states nearest the edge, or nearly all on its nearest dozen, and the edge itself holds some. Two filled orbitals that share one such state evenly count as one. The plane waves reach 330 eV, with the PAW files P_GW, S_GW and W_sv. The undoped host's Fermi surface for that many carriers comes from fine k-meshes of its primitive cell, in the same method, at 0 K, and gives the rigid bands' values. The unfolded band's shift and slope at 2 pairs of k-points then give the values with the dopant, and those with the same carriers in a uniform background in its place. Those points lie away from the array's Bragg planes, on HSE06's surface for the nearest of 0.5, 1, 2 or 3 carriers in the cell. An ordered array also slows an orbital just by mixing in the host's states that it folds nearby, as a random alloy wouldn't. So the slope is divided by that which the same mixture of up to 14 of the nearest would have in the rigid bands. The Fermi level and the edges keep the array's repulsion between those states, except among nearly level ones, whose mean is taken. The optical mass is ne²/ε₀ωp², with ωp unscreened, so a measured plasma edge lies lower by about √ε∞. It has no enhancement by phonons. None of these functionals has the carriers' dynamical screening, which narrows a real doped crystal's gap, and only the hybrid has part of their exchange. The array folds host states near the valence edge onto each other, and the dopant's self-consistent potential mixes them. The scattering potential is the root-mean-square matrix element between those that first become nearly level, about 0.67 eV from the edge and 0.66 Å⁻¹ apart, times the cell's volume. Where a second band is nearly level at the same wavevector, the mean includes the element with it too, which may be zero by symmetry. In the Born approximation the rate of scattering between them goes as its square. It isn't a mobility, and says nothing of scattering between other states. It's left out where the dopant mixes them strongly with further levels.", "known_error": "The masses missed our check against measured plasma energies: for 10 pairs of host and dopant, HSE06's median error was 32%, and the meta-GGAs' 19 to 34%. In HSE06, Mo in In₂O₃ got no mass, and counts as a miss. P in Ge was within 1%, Sn in In₂O₃ about 10% too light, C in GaAs 45% too heavy, and Nb in SrTiO₃ 65% too light. Two labs' masses for Al in ZnO themselves differ by a factor of 1.8. The rise of the absorption edge, or of the Fermi level over the valence edge, missed our check: for 10 donors in oxides and GaN, HSE06's was always above the measured one, by a median of 0.24 eV, or 82%, and the meta-GGAs' by 0.23 to 0.29 eV. It had the right order in 39 of the 41 pairs of one lab's samples that differ by over 0.05 eV. The gap's narrowing by carriers missed our check: for Si in β-Ga₂O₃ and Zn in GaAs, HSE06 gave only about 12% of that inferred from measurements, and the meta-GGAs about 5%. In our tests on F in ZnO and Al in Si, a cutoff of 620 eV with finer grids moved the meta-GGAs' change of gap, Fermi level and mass by at most 1%. For Al in 54 atoms of Si, a finer k-mesh moved HSE06's by 3%, 1% and under 1%. The array's shape matters. For 147 dopants in two shapes of cell, scaled to one concentration, r²SCAN's change of gap differed by a median of 0.012 eV (28% of it), and for one in ten by over 0.04 eV, or more than its own size. Between two shapes of cell, for 120 donors and acceptors in r²SCAN, the dopant's effect on the Fermi level differed by a median of 0.006 eV (2% of its depth), and for one in ten by over 0.04 eV (9%). Its effect on the mass differed by under 4% of the mass for nine in ten. ", "HSE06, a screened hybrid": {"k_mesh": "2×2×2, shifted off Γ", "spin": "It was run without spin.", "outcome": "Each dopant gives 1 free hole to the host's valence band, or 7.7×10²⁰ cm⁻³.", "undoped_gap_eV": 1.576, "gap_change_eV": -0.134, "conduction_edge": {"shift_eV": 0.03, "weight_kept_percent": 98, "on_the_dopant_percent": 0.2}, "valence_edge": {"shift_eV": 0.164, "weight_kept_percent": 94, "on_the_dopant_percent": 3.7}, "next_valleys": [{"band": "conduction", "at": "0.25 of the way from K to H", "from_the_edge_when_undoped_eV": 0.122, "change_eV": -0.001}], "free_holes": {"with_the_dopant": {"fermi_level_below_the_valence_edge_eV": 0.442, "fermi_level_below_the_conduction_edge_eV": 1.884, "optical_mass_in_electron_masses": 0.725, "unscreened_plasma_energy_eV": 1.21}, "undoped_in_a_uniform_background": {"gap_change_eV": -0.039, "fermi_level_below_the_valence_edge_eV": 0.469, "optical_mass_in_electron_masses": 0.702, "unscreened_plasma_energy_eV": 1.23}, "undoped_with_rigid_bands": {"fermi_level_below_the_valence_edge_eV": 0.454, "optical_mass_in_electron_masses": 0.721, "optical_mass_by_axis": {"across c": 0.682, "along c": 0.817}, "unscreened_plasma_energy_eV": 1.21, "states_at_the_fermi_level_per_eV_cm3": 2.9e+21}}, "band_at_the_fermi_surface": {"slope_over_the_undoped_band's": 0.99, "at_each_pair_of_k_points": [0.99, 1.0], "with_only_the_seven_nearest_put_down_to_the_array": 0.97, "with_the_array's_own_slowing": 0.91, "weight_kept_percent": 84, "on_the_dopant_percent": 6.2, "mostly_in_its_shell": "p", "on_the_replaced_atom_when_undoped_percent": 0.7}, "scattering_potential_for_holes_eV_ang3": 120.0}, "r²SCAN, a meta-GGA": {"k_mesh": "5×5×5, through Γ", "spin": "It was run without spin.", "outcome": "Each dopant gives 1 free hole to the host's valence band, or 7.7×10²⁰ cm⁻³.", "undoped_gap_eV": 1.149, "gap_change_eV": -0.073, "conduction_edge": {"shift_eV": 0.026, "weight_kept_percent": 98, "on_the_dopant_percent": 0.2}, "valence_edge": {"shift_eV": 0.099, "weight_kept_percent": 95, "on_the_dopant_percent": 3.6}, "next_valleys": [{"band": "conduction", "at": "0.25 of the way from K to H", "from_the_edge_when_undoped_eV": 0.168, "change_eV": 0.002}], "free_holes": {"with_the_dopant": {"fermi_level_below_the_valence_edge_eV": 0.397, "fermi_level_below_the_conduction_edge_eV": 1.474, "optical_mass_in_electron_masses": 0.808, "unscreened_plasma_energy_eV": 1.14}, "undoped_in_a_uniform_background": {"gap_change_eV": 0.009, "fermi_level_below_the_valence_edge_eV": 0.423, "optical_mass_in_electron_masses": 0.774, "unscreened_plasma_energy_eV": 1.17}, "undoped_with_rigid_bands": {"fermi_level_below_the_valence_edge_eV": 0.424, "optical_mass_in_electron_masses": 0.772, "optical_mass_by_axis": {"across c": 0.728, "along c": 0.878}, "unscreened_plasma_energy_eV": 1.17, "states_at_the_fermi_level_per_eV_cm3": 3.1e+21}, "rigid_bands'_change_with_spin_orbit_coupling": {"fermi_level's_depth_eV": -0.001, "optical_mass_percent": 1}}, "band_at_the_fermi_surface": {"slope_over_the_undoped_band's": 0.96, "at_each_pair_of_k_points": [0.95, 0.96], "with_only_the_seven_nearest_put_down_to_the_array": 0.94, "with_the_array's_own_slowing": 0.88, "weight_kept_percent": 84, "on_the_dopant_percent": 6.1, "mostly_in_its_shell": "p", "on_the_replaced_atom_when_undoped_percent": 0.7}, "scattering_potential_for_holes_eV_ang3": 99.0}, "TASK, a meta-GGA made for band gaps": {"k_mesh": "5×5×5, through Γ", "spin": "It was run without spin.", "outcome": "Each dopant gives 1 free hole to the host's valence band, or 7.7×10²⁰ cm⁻³.", "undoped_gap_eV": 1.374, "gap_change_eV": -0.09, "conduction_edge": {"shift_eV": 0.023, "weight_kept_percent": 97, "on_the_dopant_percent": 0.2}, "valence_edge": {"shift_eV": 0.112, "weight_kept_percent": 94, "on_the_dopant_percent": 3.6}, "next_valleys": [{"band": "conduction", "at": "0.25 of the way from K to H", "from_the_edge_when_undoped_eV": 0.022, "change_eV": 0.01}], "free_holes": {"with_the_dopant": {"fermi_level_below_the_valence_edge_eV": 0.412, "fermi_level_below_the_conduction_edge_eV": 1.696, "optical_mass_in_electron_masses": 0.772, "unscreened_plasma_energy_eV": 1.17}, "undoped_in_a_uniform_background": {"gap_change_eV": 0.005, "fermi_level_below_the_valence_edge_eV": 0.44, "optical_mass_in_electron_masses": 0.744, "unscreened_plasma_energy_eV": 1.19}, "undoped_with_rigid_bands": {"fermi_level_below_the_valence_edge_eV": 0.441, "optical_mass_in_electron_masses": 0.743, "optical_mass_by_axis": {"across c": 0.698, "along c": 0.853}, "unscreened_plasma_energy_eV": 1.19, "states_at_the_fermi_level_per_eV_cm3": 3e+21}}, "band_at_the_fermi_surface": {"slope_over_the_undoped_band's": 0.96, "at_each_pair_of_k_points": [0.96, 0.96], "with_only_the_seven_nearest_put_down_to_the_array": 0.94, "with_the_array's_own_slowing": 0.87, "weight_kept_percent": 84, "on_the_dopant_percent": 6.2, "mostly_in_its_shell": "p", "on_the_replaced_atom_when_undoped_percent": 0.7}, "scattering_potential_for_holes_eV_ang3": 110.0}, "LAK, a meta-GGA made for gaps and bonding": {"k_mesh": "5×5×5, through Γ", "spin": "It was run without spin.", "outcome": "Each dopant gives 1 free hole to the host's valence band, or 7.7×10²⁰ cm⁻³.", "undoped_gap_eV": 1.193, "gap_change_eV": -0.077, "conduction_edge": {"shift_eV": 0.029, "weight_kept_percent": 98, "on_the_dopant_percent": 0.2}, "valence_edge": {"shift_eV": 0.106, "weight_kept_percent": 95, "on_the_dopant_percent": 3.3}, "next_valleys": [{"band": "conduction", "at": "0.25 of the way from K to H", "from_the_edge_when_undoped_eV": 0.163, "change_eV": 0.005}], "free_holes": {"with_the_dopant": {"fermi_level_below_the_valence_edge_eV": 0.412, "fermi_level_below_the_conduction_edge_eV": 1.528, "optical_mass_in_electron_masses": 0.781, "unscreened_plasma_energy_eV": 1.16}, "undoped_in_a_uniform_background": {"gap_change_eV": 0.003, "fermi_level_below_the_valence_edge_eV": 0.437, "optical_mass_in_electron_masses": 0.756, "unscreened_plasma_energy_eV": 1.18}, "undoped_with_rigid_bands": {"fermi_level_below_the_valence_edge_eV": 0.437, "optical_mass_in_electron_masses": 0.756, "optical_mass_by_axis": {"across c": 0.715, "along c": 0.852}, "unscreened_plasma_energy_eV": 1.18, "states_at_the_fermi_level_per_eV_cm3": 3e+21}}, "band_at_the_fermi_surface": {"slope_over_the_undoped_band's": 0.97, "at_each_pair_of_k_points": [0.97, 0.97], "with_only_the_seven_nearest_put_down_to_the_array": 0.95, "with_the_array's_own_slowing": 0.89, "weight_kept_percent": 86, "on_the_dopant_percent": 5.5, "mostly_in_its_shell": "p", "on_the_replaced_atom_when_undoped_percent": 0.7}, "scattering_potential_for_holes_eV_ang3": 95.0}, "agreement": "The methods agree on the number of free carriers. At the undoped lattice the gap narrows in HSE06, r²SCAN, TASK and LAK. Against the rigid bands', the optical mass changes by no more than 8% in HSE06, r²SCAN, TASK and LAK."}, "run_times": ["PBEsol relaxation of a doped cell in VASP, 6 runs (72 atoms): 386 to 970 s each on 8 vCPUs (AMD EPYC).", "r²SCAN+rVV10 relaxation of a doped cell in VASP, 2 runs (72 atoms): 1,615 to 1,933 s each on 32 vCPUs (AMD EPYC, Intel Xeon).", "r²SCAN bands of the doped cell in VASP (72 atoms): 1,018 s on 32 vCPUs (AMD EPYC).", "r²SCAN+rVV10 stress of the doped cell in VASP (72 atoms): 1,279 s on 32 vCPUs (AMD EPYC).", "r²SCAN+rVV10 stress of the undoped cell in VASP (72 atoms): 1,370 s on 32 vCPUs (AMD EPYC).", "r²SCAN bands of the undoped cell in VASP (72 atoms): 874 s on 32 vCPUs (Intel Xeon).", "r²SCAN bands of the undoped cell with carriers in a uniform background in VASP (72 atoms): 738 s on 32 vCPUs (AMD EPYC).", "TASK bands of the doped cell in VASP (72 atoms): 1,370 s on 32 vCPUs (Intel Xeon).", "TASK bands of the undoped cell in VASP (72 atoms): 1,032 s on 32 vCPUs (Intel Xeon).", "TASK bands of the undoped cell with carriers in a uniform background in VASP (72 atoms): 1,128 s on 32 vCPUs (AMD EPYC).", "LAK bands of the doped cell in VASP (72 atoms): 988 s on 32 vCPUs (AMD EPYC).", "LAK bands of the undoped cell in VASP (72 atoms): 876 s on 32 vCPUs (Intel Xeon).", "LAK bands of the undoped cell with carriers in a uniform background in VASP (72 atoms): 881 s on 32 vCPUs (AMD EPYC).", "HSE06 bands of the doped cell in VASP (72 atoms): 6,643 s on 32 vCPUs (Intel Xeon).", "HSE06 bands of the undoped cell in VASP (72 atoms): 6,342 s on 32 vCPUs (Intel Xeon).", "HSE06 bands of the undoped cell with carriers in a uniform background in VASP (72 atoms): 6,703 s on 32 vCPUs (AMD EPYC)."]}